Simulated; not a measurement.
{"film": "amorphous SiO₂ of ordinary density, built by bond switching", "guest": "Ga", "charge": "+1", "method": "Plane-wave PAW DFT in our DFT code, at Γ, in fixed periodic cells with one added atom of the guest. Many starts were proposed by a learned potential, and r²SCAN found every structure here, with a cutoff of 330 eV, coarse grids and a held total spin. Energies are single points at those structures, with a free spin and the program's search for lower electronic states, in r²SCAN, r²SCAN+rVV10 and PBEsol at 570 eV, and in HSE06 and DD-PBE0 at 510 eV. (The cutoffs are smooth, and the program's warnings quote their upper ends, 10% higher.) Another method may prefer another site, spin or path than r²SCAN's. DD-PBE0 is PBE0 with 1/ε∞ of exact exchange, here 0.47. A full shell with a wide gap was tested for a magnetic state only in r²SCAN. There is no spin–orbit coupling, and no thermal or zero-point term. A cell's highest filled and lowest empty Kohn–Sham levels are given where they lie at the guest, shifted for its images, which can put them outside the gap.", "cells": "The film is modelled by 5 periodic cells, with no surface, which were chosen from 12 for a low energy and a wide gap. Each was built from chosen groups, with no dangling bond, by Wooten, Winer and Weaire's bond switching on our own rough springs, at a chosen 2.2 g/cm³, so its chemistry is assumed, and a deposited film has more defects. The learned potential PET-MAD-S 1.6 then relaxed each, with or without a brief anneal, and kept whichever of 50 or more local disturbances lowered it, and r²SCAN+rVV10 relaxed it to zero stress. This record uses 2 of them.", "check_against_measurements": "This film and charge haven't been checked. In the method's main check, which it missed, singly charged ions' barriers in SiO₂ and As₂Se₃ were about a quarter too low. Six looser comparisons were from 56% too low to 31% too high, and four disputed or doubtful measurements were missed by factors of 2 to 9.", "known_errors": "Cells' barriers scatter by a median 21% of their mean. A missed chain leaves a barrier too high, and a missed site too low. Searched twice as hard from another seed, 11 barriers under 2.8 eV moved by a mean of 7% (37% at worst). Higher ones are usually too high: 11 moved by a mean of 12% (39% at worst), mostly downwards. The RPA, at r²SCAN's structures, differed from 113 full shells' barriers by a mean of 4%, and VASP's r²SCAN from 14 barriers by 1%. In cells four times as large, 9 barriers at charge +1 moved by a mean of 1.4%, and 3 other saddles weren't found again. Real films have rarer and deeper traps, and other defects, than a few small cells do.", "film_alone": {"atoms_in_a_cell": {"Si": 36, "O": 72}, "density_g_per_cm3": 2.27, "r²SCAN_permittivity_at_Γ_as_a_median_of_three_cells": {"static": 3.81, "optical": 2.13}, "gap_at_Γ_eV": {"r²SCAN": 6.45, "r²SCAN+rVV10": 6.32, "PBEsol": 5.72, "HSE06": 7.55, "DD-PBE0": 10.63}}, "definitions": "A cell's barrier is the highest top on the lowest chain of hops found that takes the guest from its lowest site to a site at least 10 Å away, and counts from the lowest site. The search, in r²SCAN, pulled the guest from the low sites in many directions, ran elastic bands between some of them, converged the saddles that mattered, and relaxed to both sides of each. The other methods were run only at the first site and r²SCAN's one or two highest tops, so they can miss their own highest. It's that atom's own barrier, with no field and no other defect. The charge is the whole cell's, and the barrier has no correction for its images. The film's strain energy is that of its atoms as they stand, with the guest taken away, over the untouched film. Its lasting change compares the last site with the first, each emptied and relaxed. Two of the film's atoms count as bonded up to 0.33 Å over their covalent radii's sum, unless both are Si, Ge, B or P and they share two or more N, O or C neighbours. A bond is listed as broken or made only if their distance also changes by over 0.5 Å, and a metal's contacts with metals, Si or Ge aren't listed.", "this_charge's_mean_energy_over_the_stablest_at_mid-gap_eV": {"r²SCAN": 0.0, "HSE06": 0.0}, "mean_barrier_eV": {"r²SCAN": 0.62, "r²SCAN+rVV10": 0.64, "PBEsol": 0.55, "HSE06": 0.61, "DD-PBE0": 0.62}, "methods_spread_percent_of_r²SCAN's": 15, "methods_agree_on_the_cells'_order": true, "rates": {"about": "log₁₀ of the rate a second of such a move, from each method's mean barrier, with an assumed prefactor of 10¹³ a second, no field, and the film and the charge unchanged. An error of 0.2 eV is 1.5 powers of ten at 400 °C.", "100 °C": {"r²SCAN": 4.6, "r²SCAN+rVV10": 4.4, "PBEsol": 5.6, "HSE06": 4.8, "DD-PBE0": 4.6, "r²SCAN's_slowest_and_fastest_cells": [2.2, 7.0]}, "400 °C": {"r²SCAN": 8.4, "r²SCAN+rVV10": 8.2, "PBEsol": 8.9, "HSE06": 8.4, "DD-PBE0": 8.4, "r²SCAN's_slowest_and_fastest_cells": [7.0, 9.7]}}, "by_cell": {"cell 1": {"search": "182 pulls and 7 bands met 27 sites and 10 converged saddles, in 4,415 force calls, of which the last 3,761 gained little or nothing.", "barrier_eV": {"r²SCAN": 0.44, "r²SCAN+rVV10": 0.48, "PBEsol": 0.41, "HSE06": 0.38, "DD-PBE0": 0.42}, "r²SCAN": {"lowest_site": {"film's_bonds_changed": "none", "neighbours_Å": "O 2.45", "guest's_Bader_charge_e": 0.88, "cell's_moment_μB": 0, "lowest_empty_level": {"over_the_film's_valence_edge_eV": 4.81, "share_on_the_guest": 0.63}, "film's_strain_energy_eV": 0.3, "atoms_within_3.6_Å_of_the_guest_xyz": "O 1.84 0.41 -1.57; O 0.75 -2.49 -0.87; O 1.97 -1.62 1.24; O -1.73 -1.95 -1.41; O -0.37 2.72 -1.15; O -1.60 2.37 1.04; O 2.45 1.81 0.50; Si 2.68 1.75 -1.09; Si 2.02 -2.81 0.12; Si -0.53 -3.02 -1.73; Si -1.72 3.14 -0.36"}, "highest_top": {"distance_from_the_lowest_site_Å": 6.4, "film's_bonds_changed_since_then": "none", "neighbours_Å": "none (the nearest is O at 2.50)", "guest's_Bader_charge_e": 0.89, "cell's_moment_μB": 0, "lowest_empty_level": {"over_the_film's_valence_edge_eV": 3.94, "share_on_the_guest": 0.76}, "film's_strain_energy_eV": 0.3, "atoms_within_3.6_Å_of_the_guest_xyz": "O -0.12 1.95 1.56; O 0.97 2.47 -0.84; O 0.36 -2.79 0.13; O 0.49 -1.91 -2.23; Si 0.21 3.16 0.44; O -0.74 -2.18 2.35; Si -0.20 -3.10 -1.35; Si 0.55 -2.97 1.74"}, "hops": [{"top_eV": 0.26, "neighbours_at_the_top_Å": "O 2.35, O 2.36", "next_site_eV": 0.09, "neighbours_there_Å": "O 2.41, O 2.46", "guest_moves_Å": 7.6, "film's_largest_move_Å": 0.1, "lesser_sites_passed": 2}, {"top_eV": 0.44, "neighbours_at_the_top_Å": "none (the nearest is O at 2.50)", "next_site_eV": 0.19, "neighbours_there_Å": "O 2.34", "guest_moves_Å": 6.2, "film's_largest_move_Å": 0.2, "lesser_sites_passed": 4}, {"top_eV": 0.4, "neighbours_at_the_top_Å": "none (the nearest is O at 2.50)", "next_site_eV": 0.27, "neighbours_there_Å": "O 2.39", "guest_moves_Å": 5.2, "film's_largest_move_Å": 0.2, "lesser_sites_passed": 1}], "film's_bonds_changed_at_the_end": "none", "lasting_change_in_the_film_eV": 0.0}}, "cell 2": {"search": "188 pulls and 4 bands met 35 sites and 7 converged saddles, in 4,355 force calls, of which the last 3,678 gained little or nothing.", "barrier_eV": {"r²SCAN": 0.8, "r²SCAN+rVV10": 0.8, "PBEsol": 0.69, "HSE06": 0.84, "DD-PBE0": 0.82}, "r²SCAN": {"lowest_site": {"film's_bonds_changed": "none", "neighbours_Å": "none (the nearest is O at 2.57)", "guest's_Bader_charge_e": 0.87, "cell's_moment_μB": 0, "lowest_empty_level": {"over_the_film's_valence_edge_eV": 4.81, "share_on_the_guest": 0.63}, "film's_strain_energy_eV": 0.3, "atoms_within_3.6_Å_of_the_guest_xyz": "O 0.74 1.30 -2.09; O 1.91 -1.77 -0.40; O -0.99 2.44 0.67; O -2.39 0.30 -1.33; O 0.58 -1.09 -2.53; O -2.90 -1.26 0.69; Si 1.89 -1.90 -2.03; Si 0.36 0.29 -3.33; O -1.50 1.10 2.83; Si -3.41 0.09 -0.06; Si -2.16 2.11 1.77"}, "highest_top": {"distance_from_the_lowest_site_Å": 6.5, "film's_bonds_changed_since_then": "none", "neighbours_Å": "O 2.29, O 2.43, O 2.45", "guest's_Bader_charge_e": 0.86, "cell's_moment_μB": 0, "highest_filled_level": {"over_the_film's_valence_edge_eV": 0.06, "share_on_the_guest": 0.56}, "lowest_empty_level": {"over_the_film's_valence_edge_eV": 4.52, "share_on_the_guest": 0.67}, "film's_strain_energy_eV": 0.52, "atoms_within_3.6_Å_of_the_guest_xyz": "O -1.28 -1.72 -0.80; O 0.55 -2.19 0.89; O -0.76 0.92 -2.14; O 0.39 2.45 -0.41; O 0.56 1.81 2.30; Si -0.47 -2.95 -0.09; Si -0.58 2.49 -1.73; O 0.55 -0.61 3.02; Si 0.21 2.90 1.17; Si 1.33 -1.79 2.25; O 2.76 -1.26 1.70"}, "hops": [{"top_eV": 0.19, "neighbours_at_the_top_Å": "none (the nearest is O at 2.51)", "next_site_eV": 0.03, "neighbours_there_Å": "O 2.39", "guest_moves_Å": 6.1, "film's_largest_move_Å": 0.1, "lesser_sites_passed": 3}, {"top_eV": 0.8, "neighbours_at_the_top_Å": "O 2.29, O 2.43, O 2.45", "next_site_eV": 0.09, "neighbours_there_Å": "O 2.29", "guest_moves_Å": 4.9, "film's_largest_move_Å": 0.2}, {"top_eV": 0.47, "neighbours_at_the_top_Å": "none (the nearest is O at 2.61)", "next_site_eV": 0.17, "neighbours_there_Å": "O 2.40, O 2.41", "guest_moves_Å": 4.4, "film's_largest_move_Å": 0.2}], "film's_bonds_changed_at_the_end": "none", "lasting_change_in_the_film_eV": 0.0}}}, "run_times": ["further relaxations at one charge, in r²SCAN at the searches' cutoff, in our DFT code, 2 runs (109 atoms): 1,182 to 1,213 s each on 8 vCPUs (Intel Xeon).", "a stretch of the search for hops, in r²SCAN at the searches' cutoff, in our DFT code, 4 runs (109 atoms): 456 to 7,350 s each on 16 vCPUs (AMD EPYC, Intel Xeon).", "single points in r²SCAN, with the search for lower states, in our DFT code, 4 runs (108 to 109 atoms): 211 to 869 s each on 8 vCPUs (Intel Xeon).", "single points in r²SCAN, then r²SCAN+rVV10, then PBEsol, with the search for lower states, in our DFT code, 5 runs (109 atoms): 91 to 493 s each on 8 vCPUs (AMD EPYC, Intel Xeon).", "single points in HSE06, then DD-PBE0, with the search for lower states, in our DFT code, 5 runs (109 atoms): 16 to 22 s each on one H100.", "relaxations of the film with the guest taken out, in r²SCAN at the searches' cutoff, in our DFT code, 2 runs (108 atoms): 121 to 122 s each on 4 vCPUs (Intel Xeon)."]}